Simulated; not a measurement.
{"formula": "BaCoNiAs2", "space_group": "I-4m2", "property": "magnetocrystalline anisotropy and orbital moments", "method": {"name": "r²SCAN with spin–orbit coupling, in the projected form, by second variation, summed by tetrahedra", "program": "dft", "known_error": "On 20 ferromagnetic metals in our tests, given their measured structures and orders, it had the measured easy direction for 16 and the anisotropy constant within a factor of two for 10, but another order can reverse its sign. r²SCAN has no unique form for spins that can tilt. On 60 random magnets with small cells, in the DFT code but with smearing, older PAW data and coarser k-meshes, the spin–orbit part in its multicollinear form, which we trust less, differed from the projected form's by a median of 21%, and had the other sign for 6. In the projected form, second variation came within 10% of self-consistent runs for 56 of the 58 of those that had both."}, "notes": ["In the calculated order, spins are opposed in all of the Co–Co pairs at 3.98 Å and in none at 5.63 Å. The real crystal's pattern can be another.", "The anisotropy is for 0 K, and includes the dipolar energy. We haven't tested the orbital moments against measurements.", "The remaining notes are on the crystal's structure and ground state.", "r²SCAN can give a metal moments that are too large, or that the real one lacks, and can choose the wrong order."], "structure": {"cell": {"a": 3.979, "c": 12.597}, "sites": [["Ba", "2a", 0, 0, 0], ["Co", "2c", 0, 0.5, 0.25], ["Ni", "2d", 0, 0.5, 0.75], ["As", "4e", 0, 0, 0.3488]], "relaxed_in": "r²SCAN", "starting_structure": "a calculated one from the Open Quantum Materials Database"}, "values": {"anisotropy_constant_MJ_per_m3": 0.13, "anisotropy_energy_meV_per_magnetic_atom": 0.081, "easy_axis": "[1 −1 0]", "hard_axis": "c", "direction_is_clear_of_the_k_point_error": true, "orbital_moments_μB": {"spins along [1 −1 0]": {"Co": 0.08}, "spins along [110]": {"Co": 0.08}}}, "ground_state": {"method": "r²SCAN", "program": "dft", "energy_above_hull_meV_per_atom": 0, "magnetic_order": "antiferromagnetic"}, "notes_on_the_results": {"notes": ["Spin–orbit coupling is added to the collinear state by second variation. In r²SCAN the spin moments within atomic spheres are Co ±1.58 μB.", "The easiest direction is [1 −1 0]. Spins along [110] cost 0.081 meV per magnetic atom more, and along c, the hardest, 0.252. The barrier between the first two is K = 0.130 MJ/m³, to within about 0.016 from the k-points and how they are summed. The order has less symmetry than the crystal, and this is for the domain whose spins are reversed by the shortest step along [1 −1 1] and kept by that along [111].", "In meV per magnetic atom, the energy along [110] less that along [1 −1 0] is made of +0.076 from spin–orbit coupling in second variation with smearing, +0.005 from removing the smearing and +0.000 from the dipolar fields between the atoms (without a sample's shape). Half the change in each element's spin–orbit energy is Ba +0.009, Co +0.017, Ni +0.022, As +0.026. That splits what two elements cause together equally between them, and would add up to the first part if second order were exact.", "Orbital moments are means over a site's atoms, projected on orthogonalised (Löwdin) atomic orbitals, in second variation, and positive where parallel to the atom's spin.", "The dipolar part is summed over the spin density of the run without spin–orbit coupling. It leaves out each atom's field on itself, taking an atom to be all the points that lie nearest to it.", "In its projected form, r²SCAN sees the spin density only along the direction that is being tested, so a tilt of the spins away from that direction has no exchange field.", "The finest k-mesh has 2,400 points. The directions' energies are summed on it by tetrahedra, which have no smearing but converge more slowly with the k-mesh. The density, the spin and orbital moments and the elements' shares have a Gaussian smearing of 0.1 eV. The PAW data and the cutoff, of 561 eV, are the defaults of the DFT code."]}, "run_times": {"this_property": ["r²SCAN single point (10 atoms, 300 k-points, spin-polarised): 23 s on 8 vCPUs (Intel Xeon).", "NumPy and SciPy, dipolar sum over the spin density: 3 s on 8 vCPUs (Intel Xeon).", "r²SCAN single point with force-theorem magnetic anisotropy, continued from the converged state (10 atoms, 300 k-points, 2,400-point k-mesh for the non-self-consistent bands, spin-polarised): 5.2 min on 8 vCPUs (Intel Xeon).", "Together these used 45 vCPU-minutes."]}}